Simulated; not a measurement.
{"formula": "La2MgAu4Al3", "space_group": "P-4m2", "property": "plasma frequency and Fermi velocity", "method": {"name": "r²SCAN", "program": "The DFT code and BoltzTraP2 26.3.1", "known_error": "In our tests on 28 metals, its plasma frequencies missed the measured ones by 13% in the median and were mostly too high, most of all in the magnets Fe and FeSn, at 1.7 and 2.6 times the measured."}, "notes": ["BoltzTraP2 interpolated the bands from 654 irreducible k-points. The sums over the Fermi surface are at 300 K, without spin–orbit coupling. The plasma frequency is Drude's, unscreened. All electrons are taken to have one mean free path λ, which isn't calculated. Correlations that make electrons heavier are left out."], "values": {"plasma_frequency_eV": 4.02, "rms_fermi_velocity_1e5_m_per_s": 4.61, "resistivity_times_mean_free_path_1e-16_ohm_m2": 15.2, "lowest_plasma_frequency_eV": 2.51, "highest_plasma_frequency_eV": 4.59, "resistivity_times_mean_free_path_along_best_axis_1e-16_ohm_m2": 11.8, "resistivity_times_mean_free_path_along_worst_axis_1e-16_ohm_m2": 36.9}, "structure": {"cell": {"a": 4.51, "c": 10.494}, "sites": [["La", "2g", 0, 0.5, 0.2574], ["Mg", "1a", 0, 0, 0], ["Au", "1c", 0.5, 0.5, 0.5], ["Au", "1d", 0, 0, 0.5], ["Au", "2g", 0, 0.5, 0.8652], ["Al", "1b", 0.5, 0.5, 0], ["Al", "2g", 0, 0.5, 0.6255]], "relaxed_in": "r²SCAN", "starting_structure": "a calculated one from the Alexandria database"}, "ground_state": {"method": "r²SCAN", "program": "dft", "energy_above_hull_meV_per_atom": 16, "magnetic_order": "none"}, "notes_on_the_results": {"notes": ["The plasma frequency is 4.59 eV in the ab plane and 2.51 along c, with a root mean square of 4.02. On their own k-mesh, these sums have 0.62 states per eV and atom at the Fermi level.", "The resistivity times λ is 11.8 × 10⁻¹⁶ Ω m² in the ab plane and 36.9 along c, with a harmonic mean of 15.2."]}, "run_times": {"this_property": ["r²SCAN single point with band energies (10 atoms, 216 k-points, bands at 50 k-points): 24 s on 4 vCPUs (AMD EPYC).", "r²SCAN single point with band energies, 6 runs (10 atoms, 216 k-points): from 14 s (bands at 105 k-points) to 35 s (bands at 320 k-points) on 16 vCPUs (AMD EPYC), summing to 2.8 min.", "BoltzTraP2, band interpolation and Boltzmann transport, 4 runs (10 atoms, 8 bands): from 4 s (252 irreducible k-points) to 5 s (654 irreducible k-points) on 4 vCPUs (AMD EPYC), summing to 19 s.", "Together these used 47 vCPU-minutes."]}}